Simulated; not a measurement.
{"formula": "CaLa14Al", "space_group": "P4/mmm", "property": "Bader charges", "method": {"name": "r²SCAN, with Bader's analysis of the density", "program": "our DFT code", "known_error": "In our tests on over 100 crystals, our DFT code's and VASP's mean charges of an element differed by 0.01 e in the median, and by about 0.3 e at most, in perchlorates, where our DFT code's match a calculation with all the electrons."}, "notes": ["Sites are numbered by element in the order of the structure's list, and are given only where an element's atoms differ by 0.05 e or more.", "A Bader charge is not an oxidation state: in a salt it's usually smaller, and in an alloy it also counts how the atoms share the space.", "Our own script averages the atoms' charges, and gives any maximum of the density on a bond between two like atoms of a non-metal or metalloid to those atoms."], "caution": "Some of these results are doubtful; see the notes after them.", "structure": {"cell": {"a": 7.463, "c": 10.363}, "sites": [["Ca", "1a", 0, 0, 0], ["La", "1b", 0, 0, 0.5], ["La", "1d", 0.5, 0.5, 0.5], ["La", "2e", 0, 0.5, 0.5], ["La", "2f", 0, 0.5, 0], ["La", "8r", 0.265, 0.265, 0.2447], ["Al", "1c", 0.5, 0.5, 0]], "relaxed_in": "r²SCAN", "starting_structure": "a calculated one from the Alexandria database"}, "values": {"mean_charges_e": null}, "ground_state": {"method": "r²SCAN", "program": "our DFT code", "energy_above_hull_meV_per_atom": 44, "magnetic_order": "antiferromagnetic"}, "notes_on_the_results": {"notes": ["A run for this analysis departs from the ground state's: a moment differs by 0.54 μB. So one of the two isn't converged, or they are in different states. For that reason its figures, which follow, don't count as the crystal's values.", "Bader charges, in e, as each element's mean: Ca +1.02, La +0.04 and Al −1.56.", "Where an element's atoms differ, their charges by site are: La1 −0.10, La2 −0.03, La3 +0.03, La4 −0.04 and La5 +0.09.", "The atoms' regions have mean volumes, in Å³, of: Ca 19.0, La 37.1 and Al 38.7.", "The remaining notes are on the crystal's structure and ground state.", "Only some starts reach its moments, and DFT often gives such a metal moments that the real one lacks, so this one's may not be real."]}, "run_times": {"this_property": ["Our DFT code, r²SCAN single point with Bader charges, 2 runs (32 atoms, 196 k-points, spin-polarised): 7.4 to 9.2 min each on 16 vCPUs (AMD EPYC)."]}}